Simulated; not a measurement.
{"formula": "Ba8Rh3Pd", "space_group": "R-3m", "property": "orbital make-up of the electronic states", "method": {"name": "r²SCAN+rVV10, with Löwdin's projections of the states", "program": "our DFT code", "known_error": "In our tests on 61 crystals, our DFT code and VASP agreed within 0.05 eV on a centre and 1 point on a share nine times in ten, but another choice of orbitals often changes a share by 10 to 60% of itself, and typically moves a centre by 0.1 eV, or by 0.3 for an early metal's d and 0.7 for a metal's p."}, "notes": ["Our DFT code projects the states on free atoms' orbitals, made orthogonal by Löwdin's method, and our own script averages over energy, so counts and shares are approximate.", "A shell's centre is the mean energy of the middle 80% of its filled states, over all its element's atoms, and its marks are the means around their 10% and 90% points. Its count includes its share of the bonds, so a formally empty shell has one too.", "Energies are from the Fermi level, and states are counted down to −12 eV, or −17 for Ba 5p. A shell may have gaps between its marks, so its centre is a mean and needn't be a level. Weight in a distant band can pull a mark far out, and the centre too.", "Densities of states are of both spins, and are converged to about 5%, except beside narrow peaks and in dips. Those at the Fermi level are averaged over about 0.1 eV, so beside a steep edge they take in its tail.", "The rest of the states lies in shells that aren't named, such as most elements' outer s, or in no orbital, as between the atoms. Most metals' empty p shells aren't projected on, so their neighbours' counts and shares take in part of that weight.", "The empty d shell of Ba is projected on for the shares, and not for the counts.", "The d shell of Ba is wide enough to take in part of the neighbours' states, so its weight at the Fermi level can be too high.", "These states are calculated without spin–orbit coupling, which would split Ba 5p."], "structure": {"cell": {"a": 9.053, "c": 21.061}, "sites": [["Ba", "6c", 0, 0, 0.2433], ["Ba", "18h", 0.1617, 0.8383, 0.0908], ["Rh", "9d", 0.5, 0, 0.5], ["Pd", "3b", 0, 0, 0.5]], "relaxed_in": "r²SCAN+rVV10", "starting_structure": "a calculated one from the Alexandria database"}, "values": {"filled_shells": {"Ba 5p": {"electrons_per_atom": 6.0, "centre_eV": -13.75, "lower_mark_eV": -14.0, "upper_mark_eV": -13.5}, "Rh 4d": {"electrons_per_atom": 9.1, "centre_eV": -1.52, "lower_mark_eV": -1.9, "upper_mark_eV": -1.2}, "Pd 4d": {"electrons_per_atom": 9.7, "centre_eV": -2.75, "lower_mark_eV": -2.9, "upper_mark_eV": -2.6}}, "states_at_the_fermi_level_per_eV_per_atom": 0.7, "mean_states_per_eV_per_atom_in_ranges_from_the_fermi_level": {"−1.5 to 0 eV": 1.36, "−0.3 to 0 eV": 0.64, "0 to 0.3 eV": 0.58, "0 to 1.5 eV": 0.74}, "shares_at_the_fermi_level_percent": {"Ba 5d": 65, "Rh 4d": 5, "Pd 4d": 1, "the rest": 29}, "states_at_the_fermi_level_per_eV_per_atom_of_its_element": {"Ba 5d": 0.68, "Rh 4d": 0.15, "Pd 4d": 0.045}}, "ground_state": {"method": "r²SCAN+rVV10", "program": "our DFT code", "energy_above_hull_meV_per_atom": 24, "magnetic_order": "none"}, "notes_on_the_results": {"notes": ["Within 1.5 eV of the Fermi level the density of states, per eV and atom and averaged over about 0.1 eV, is highest (5.19) at the lower end of that range. Within 1.5 eV of the Fermi level it is lowest (0.35) at +0.40 eV."]}, "run_times": {"this_property": ["Our DFT code, r²SCAN+rVV10 single point with density of states, 2 runs (12 atoms, 5×5×5 k-mesh, 9×9×9 k-mesh for the density of states): 42 to 59 s each on 16 vCPUs (AMD EPYC).", "Of these, the runs added for the analysis of the shells (methods run: r²SCAN+rVV10) used 16 vCPU-minutes.", "Of these, the runs added for the analysis of the Fermi level (methods run: r²SCAN+rVV10) used 11 vCPU-minutes.", "A calculation may also rest on runs that weren't added for it."]}}